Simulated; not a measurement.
{"formula": "ScAl7N8", "space_group": "Cm", "property": "a dopant's or impurity's charge states, levels and formation energy", "of": {"defect": "Mo on Sc's site"}, "series": ["Guests on Sc's site in ScAl7N8 (Cm)", "Mo on Sc's site in different crystals"], "results": {"r²SCAN": {"method": {"name": "r²SCAN supercell at one k-point, searched from several starting structures in PBEsol, corrected for its size, and set against HSE06's band edges, with the energies of the states that are stable or nearly so from a larger supercell of 128 atoms", "program": "VASP 6.6.1 for the supercells and the alignment of the band edges, and our DFT code for the host's permittivities, gap in HSE06 and competing phases, with our own scripts for the search, the relaxations and the size correction", "known_error": "As it's run here, against 33 measured levels of 4d and 5d metals on a site (21 in Si or Ge), this method was 0.18 eV off on average, or 14% of the gap (35% at worst), and mostly too high, where guessing mid-gap is 26% off. Any that it didn't find in the gap (5) count as at its edge. That passed our mark. The tests of the method as it's run here weren't blind: the calculation, and our rules for which values count, were refined after results on those cases had been seen, though nothing was fitted to them. Formation energies were checked only for 8 interstitial 3d metals in Si, and were 0.43 eV (16%) from measured ones on average, and mostly too low.", "formation_energies": "They are VASP's, all raised by 0.05 eV, which is our DFT code's difference from it on single points at a charge of +1, each with its own elements. That is because VASP's PAW files here are lighter."}, "values": {"host_band_gap_in_HSE06_eV": 5.35, "stable_charges": [3, 2, 1, 0, -1, -2], "transition_levels": [{"charges": "+3/+2", "above_valence_band_eV": 1.52, "below_conduction_band_eV": 3.83}, {"charges": "+2/+1", "above_valence_band_eV": 2.09, "below_conduction_band_eV": 3.26}, {"charges": "+1/0", "above_valence_band_eV": 4.09, "below_conduction_band_eV": 1.26}, {"charges": "0/-1", "above_valence_band_eV": 4.59, "below_conduction_band_eV": 0.76}, {"charges": "-1/-2", "above_valence_band_eV": 5.19, "below_conduction_band_eV": 0.16}], "formation_energy_with_fermi_level_at_valence_band_top_eV": {"+3": -5.18, "+2": -3.66, "+1": -1.57, "0": 2.52, "-1": 7.11, "-2": 12.3, "-3": 18.28}, "formation_energy_with_fermi_level_in_mid_gap_eV": 1.1, "growth_for_these_energies": {"favours_the_defect": "most", "chemical_potentials_from_elements_at_0_K_eV": {"Mo": 0.0, "Sc": -3.0}, "in_equilibrium_with": ["the phases into which the crystal would decompose, in its place", "solid Sc₃MoN₄ (structure from our own calculations)", "solid ScN from the Materials Project"]}, "unpaired_electrons": {"+3": 0, "+2": 1, "+1": 2, "0": null, "-1": 4, "-2": 5}, "capture_of_a_carrier": {"charge_before": 2, "captures": "electron", "zero_phonon_line_eV": 3.26, "relaxation_energy_eV": 0.69, "mean_phonon_energy_meV": 95, "huang_rhys_factor": 7.3, "classical_barrier_to_nonradiative_capture_eV": 2.41, "emission_peak_if_radiative_eV": 2.57, "emission_width_at_300_K_eV": 0.62}}, "bader_charges": {"method": "Bader's partition of r²SCAN's density in our DFT code, on VASP's structures and spins, in units of e. They are usually much smaller than formal charges.", "by_the_cell's_charge": {"+3": {"guest": 2.33, "atom_that_it_replaces": 1.87, "nearest_neighbours": [{"element": "N", "count": 4, "mean_charge": -1.91, "in_the_perfect_crystal": -2.34}]}, "+2": {"guest": 2.1, "atom_that_it_replaces": 1.87, "nearest_neighbours": [{"element": "N", "count": 4, "mean_charge": -2.03, "in_the_perfect_crystal": -2.34}]}, "+1": {"guest": 1.83, "atom_that_it_replaces": 1.87, "nearest_neighbours": [{"element": "N", "count": 4, "mean_charge": -2.15, "in_the_perfect_crystal": -2.34}]}, "0": {"guest": 1.47, "atom_that_it_replaces": 1.87, "nearest_neighbours": [{"element": "N", "count": 4, "mean_charge": -2.24, "in_the_perfect_crystal": -2.34}]}, "−1": {"guest": 1.12, "atom_that_it_replaces": 1.87, "nearest_neighbours": [{"element": "N", "count": 4, "mean_charge": -2.32, "in_the_perfect_crystal": -2.34}]}, "−2": {"guest": 0.68, "atom_that_it_replaces": 1.87, "nearest_neighbours": [{"element": "N", "count": 4, "mean_charge": -2.39, "in_the_perfect_crystal": -2.34}]}}}, "second_code": {"method": "Our DFT code repeated the stable states in r²SCAN as single points on VASP's structures and spins, with its own PAW files and its own energies of the elements. It then searched each for a lower electronic state, with the spin free and the atoms held. The structures, the band edges, any change in a larger supercell and any hydrogen-like estimate are taken from the first calculation, so those aren't checked.", "levels_above_valence_band": {"(+3/+2)": {"VASP_eV": 1.52, "dft_eV": 1.53, "difference_as_percent_of_the_gap": 0.3}, "(+2/+1)": {"VASP_eV": 2.09, "dft_eV": 2.09, "difference_as_percent_of_the_gap": 0.1}, "(+1/0)": {"VASP_eV": 4.09, "dft_eV": 4.09, "difference_as_percent_of_the_gap": 0.1}, "(0/−1)": {"VASP_eV": 4.59, "dft_eV": 4.58, "difference_as_percent_of_the_gap": -0.2}, "(−1/−2)": {"VASP_eV": 5.19, "dft_eV": 5.19, "difference_as_percent_of_the_gap": -0.1}}, "formation_energy_from_the_elements_in_mid_gap": {"VASP_eV": 4.05, "dft_eV": 4.1, "difference_as_percent": 1.3}, "search_by_charge": {"+3": "It found no state more than 0.05 eV lower.", "+2": "It found no state more than 0.05 eV lower.", "+1": "It found no state more than 0.05 eV lower.", "0": "It found no state more than 0.05 eV lower.", "−1": "It found no state more than 0.05 eV lower.", "−2": "It found no state more than 0.05 eV lower."}}, "g0w0": {"method": "Our DFT code ran G₀W₀ from r²SCAN, without spin–orbit coupling, on the host's own cell, with a k-mesh of 3×3×3, and on the defect's closed shells, with the supercell's 64 sites and one k-point. A closed shell's quasiparticle gives the level with the atoms held, and our own code corrects that for the cell's size, taking its charge as a point. VASP's energy of the relaxation that follows is added where an electron leaves, and subtracted where one arrives. A level that takes several electrons at once is the mean of its steps. These levels weren't converged in the cell's size or checked against measurements, and a d or f level can depend strongly on the functional from which G₀W₀ starts.", "host's_gap_eV": 5.98, "levels": {"(+3/+2)": {"r²SCAN's_level_as_percent_of_HSE06's_gap": 28, "G₀W₀'s_level_above_its_valence_band_eV": 1.57, "as_percent_of_its_gap": 26, "steps": [{"from_charge": 3, "to_charge": 2, "G₀W₀'s_level_with_the_atoms_held_eV": 2.13, "r²SCAN's_relaxation_energy_eV": 0.62, "change_in_a_larger_supercell_eV": 0.05}]}}}}, "HSE06": {"method": {"name": "HSE06 supercell at one k-point, with the atoms relaxed from where r²SCAN left them after a search in PBEsol, and corrected for its size, with r²SCAN's changes of energy in a larger supercell of 128 atoms", "program": "Our DFT code, after the semilocal runs in VASP 6.6.1, with our own scripts for the search, the relaxations and the size correction", "known_error": "As it's run here, against 33 measured levels of 4d and 5d metals on a site (21 in Si or Ge), this method was 0.12 eV off on average, or 10% of the gap (32% at worst), and mostly too high, where guessing mid-gap is 26% off. Any that it didn't find in the gap (6) count as at its edge. That passed our mark. The tests of the method as it's run here weren't blind: the calculation, and our rules for which values count, were refined after results on those cases had been seen, though nothing was fitted to them."}, "values": {"host_band_gap_eV": 5.35, "stable_charges": [3, 2, 1, 0, -1, -2], "transition_levels": [{"charges": "+3/+2", "above_valence_band_eV": 1.33, "below_conduction_band_eV": 4.01}, {"charges": "+2/+1", "above_valence_band_eV": 1.93, "below_conduction_band_eV": 3.41}, {"charges": "+1/0", "above_valence_band_eV": 3.97, "below_conduction_band_eV": 1.37}, {"charges": "0/-1", "above_valence_band_eV": 4.48, "below_conduction_band_eV": 0.87}, {"charges": "-1/-2", "above_valence_band_eV": 5.12, "below_conduction_band_eV": 0.22}], "capture_of_a_carrier": {"charge_before": 2, "captures": "electron", "zero_phonon_line_eV": 3.41, "relaxation_energy_eV": 0.76, "mean_phonon_energy_meV": 98, "huang_rhys_factor": 7.8, "classical_barrier_to_nonradiative_capture_eV": 2.33, "emission_peak_if_radiative_eV": 2.66, "emission_width_at_300_K_eV": 0.65}}}, "DD-RSH-CAM": {"method": {"name": "DD-RSH-CAM supercell at one k-point, with the atoms relaxed from where r²SCAN left them after a search in PBEsol, and corrected for its size, with r²SCAN's changes of energy in a larger supercell of 128 atoms", "program": "Our DFT code, after the semilocal runs in VASP 6.6.1, with our own scripts for the search, the relaxations and the size correction", "known_error": "As it's run here, against 31 measured levels of 4d and 5d metals on a site (21 in Si or Ge), this method was 0.17 eV off on average, or 13% of the gap (32% at worst), and mostly too high, where guessing mid-gap is 25% off. Any that it didn't find in the gap (6) count as at its edge. That passed our mark. It gave no value for 2 more. The tests of the method as it's run here weren't blind: the calculation, and our rules for which values count, were refined after results on those cases had been seen, though nothing was fitted to them."}, "values": {"host_band_gap_eV": 6.0, "stable_charges": [3, 2, 1, 0, -1, -2], "transition_levels": [{"charges": "+3/+2", "above_valence_band_eV": 1.7, "below_conduction_band_eV": 4.3}, {"charges": "+2/+1", "above_valence_band_eV": 2.27, "below_conduction_band_eV": 3.73}, {"charges": "+1/0", "above_valence_band_eV": 4.48, "below_conduction_band_eV": 1.53}, {"charges": "0/-1", "above_valence_band_eV": 4.98, "below_conduction_band_eV": 1.02}, {"charges": "-1/-2", "above_valence_band_eV": 5.69, "below_conduction_band_eV": 0.32}], "capture_of_a_carrier": {"charge_before": 2, "captures": "electron", "zero_phonon_line_eV": 3.73, "relaxation_energy_eV": 0.79, "mean_phonon_energy_meV": 98, "huang_rhys_factor": 8.1, "classical_barrier_to_nonradiative_capture_eV": 2.72, "emission_peak_if_radiative_eV": 2.94, "emission_width_at_300_K_eV": 0.67}}}}, "agreement": "The functionals r²SCAN, HSE06 and DD-RSH-CAM agree that this defect can turn positive (a donor level) or negative (an acceptor level), and that it is stable at a charge of +3, +2, +1, 0, −1 and −2. A level counts here however deep it is, and needn't dope the crystal. Of the levels that can be compared, (+3/+2) differs most: r²SCAN, HSE06 and DD-RSH-CAM put it 28%, 25% and 28% of the way up their gaps, and differ by 3% of the gap. These results aren't independent: the hybrids start from r²SCAN's structures and spins, or from each other's, and try no other charge, and r²SCAN takes HSE06's band edges.", "formation_energy_from_the_elements_in_mid_gap": {"about": "The guest comes from its element at 0 K, and any atom that it replaces returns to its own, so no compound limits their chemical potentials. The Fermi level is in the middle of HSE06's gap, and each method has its own lowest charge there. The elements have r²SCAN's structures and magnetic orders in each method, but for weak moments and moves worth under 0.05 eV, and any change that r²SCAN found in a larger supercell is added in each. Unless it's noted otherwise, the r²SCAN and rev-vdW-DF2 values are VASP's, shifted by our DFT code's difference from it on single points in r²SCAN. The HSE06 value comes from the same code and supercells as its levels, with no dispersion forces. The rev-vdW-DF2 value comes from single points in VASP on r²SCAN's structures and spins, at each charge within 0.5 eV of the lowest in r²SCAN. HSE06's and rev-vdW-DF2's formation energies haven't been checked against measurements. HSE06's value rests on elemental Mo and Sc, and a hybrid is poorly suited to a metal with partly filled d bands.", "r²SCAN": {"program": "VASP, shifted towards our DFT code", "charge": 1, "energy_eV": 4.1}, "HSE06": {"program": "our DFT code", "charge": 1, "energy_eV": 4.12, "by_charge_with_fermi_level_at_valence_band_top_eV": {"+3": -1.82, "+2": -0.49, "+1": 1.45, "0": 5.42, "−1": 9.9, "−2": 15.02}}, "rev-vdW-DF2": {"program": "VASP, shifted towards our DFT code", "charge": 1, "energy_eV": 4.37}, "agreement": {"on_the_sign": "they agree", "spread_eV": 0.27, "spread_as_percent_of_the_mean_size": 6}}, "explaining_quantities": {"about": "These are for the first supercell, and the charges that came out stable, except those whose energy is only an estimate. Each functional relaxes from the last one's structure, and stops once it's predicted to gain under 8 meV more (16 in r²SCAN, after its first step), so distances may be a few hundredths of an Å off its own minimum, or still the last one's. One k-point can split bonds that should be equal, by as much as 6% for a soft centre in a narrow gap, and so a splitting of that size doesn't show a real distortion. A guest's move off its site may be false too. Orbitals are Kohn–Sham ones at the supercell's one k-point, which misses the band edges, and count from that functional's own valence-band top with no correction for the cell's charge, so they aren't transition levels. The nearest atoms needn't all be bonded.", "host_band_edges_on_r²SCAN's_structure_with_the_mean_potentials_aligned": {"r²SCAN": {"valence_band_top_eV": 0.0, "conduction_band_bottom_eV": 4.67}, "HSE06": {"valence_band_top_eV": -0.62, "conduction_band_bottom_eV": 4.72}}, "host_static_permittivity_in_r²SCAN_principal_values": [8.4, 8.5, 10.1], "r²SCAN": {"moments_and_shares": "within VASP's atomic spheres", "nearest_atoms_of_the_replaced_atom_Å": {"N": [2.03, 2.03, 2.04, 2.07]}, "by_charge": {"+3": {"no_atom_moved_in_this_functional": true, "nearest_atoms_Å": {"N": [1.87, 1.87, 1.87, 1.88]}, "guest_off_its_site_Å": 0.02, "largest_move_of_a_host_atom_Å": 0.18, "the_cell's_moment_μB": 0, "highest_filled_orbital": {"eV": -0.16, "percent_on_the_guest": 0}, "lowest_empty_orbital": {"eV": 2.0, "percent_on_the_guest": 73}}, "+2": {"no_atom_moved_in_this_functional": true, "nearest_atoms_Å": {"N": [1.9, 1.9, 1.93, 1.96]}, "guest_off_its_site_Å": 0.04, "largest_move_of_a_host_atom_Å": 0.15, "the_cell's_moment_μB": 1, "moment_on_the_guest_μB": 0.79, "highest_filled_orbital": {"eV": 1.72, "percent_on_the_guest": 72}, "lowest_empty_orbital": {"eV": 2.22, "percent_on_the_guest": 74}}, "+1": {"no_atom_moved_in_this_functional": true, "nearest_atoms_Å": {"N": [1.96, 1.96, 1.96, 2.07]}, "guest_off_its_site_Å": 0.12, "largest_move_of_a_host_atom_Å": 0.12, "the_cell's_moment_μB": 2, "moment_on_the_guest_μB": 1.59, "highest_filled_orbital": {"eV": 1.99, "percent_on_the_guest": 74}, "lowest_empty_orbital": {"eV": 4.03, "percent_on_the_guest": 82}}, "0": {"is_settled": false, "nearest_atoms_Å": {"N": [2.01, 2.02, 2.06, 2.16]}, "guest_off_its_site_Å": 0.16, "largest_move_of_a_host_atom_Å": 0.07, "the_cell's_moment_μB": 3, "moment_on_the_guest_μB": 2.1, "highest_filled_orbital": {"eV": 3.08, "percent_on_the_guest": 60}, "lowest_empty_orbital": {"eV": 3.93, "percent_on_the_guest": 69}}, "-1": {"nearest_atoms_Å": {"N": [2.04, 2.1, 2.16, 2.16]}, "guest_off_its_site_Å": 0.2, "largest_move_of_a_host_atom_Å": 0.17, "the_cell's_moment_μB": 4, "moment_on_the_guest_μB": 2.6, "highest_filled_orbital": {"eV": 3.35, "percent_on_the_guest": 64}, "lowest_empty_orbital": {"eV": 4.42, "percent_on_the_guest": 70}}, "-2": {"nearest_atoms_Å": {"N": [2.12, 2.21, 2.21, 2.22]}, "guest_off_its_site_Å": 0.34, "largest_move_of_a_host_atom_Å": 0.39, "the_cell's_moment_μB": 5, "moment_on_the_guest_μB": 3.07, "highest_filled_orbital": {"eV": 3.36, "percent_on_the_guest": 67}, "lowest_empty_orbital": {"eV": 4.94, "percent_on_the_guest": 62}}}}, "HSE06": {"moments_and_shares": "Hirshfeld's and Voronoi's, in our DFT code", "nearest_atoms_of_the_replaced_atom_Å": {"N": [2.02, 2.02, 2.03, 2.07]}, "by_charge": {"+3": {"nearest_atoms_Å": {"N": [1.85, 1.85, 1.85, 1.86]}, "guest_off_its_site_Å": 0.02, "largest_move_of_a_host_atom_Å": 0.19, "the_cell's_moment_μB": 0, "highest_filled_orbital": {"eV": -0.2, "percent_on_the_guest": 0}, "lowest_empty_orbital": {"eV": 3.07, "percent_on_the_guest": 54}}, "+2": {"nearest_atoms_Å": {"N": [1.88, 1.88, 1.92, 1.94]}, "guest_off_its_site_Å": 0.04, "largest_move_of_a_host_atom_Å": 0.15, "the_cell's_moment_μB": 1, "moment_on_the_guest_μB": 0.73, "highest_filled_orbital": {"eV": 1.56, "percent_on_the_guest": 52}, "lowest_empty_orbital": {"eV": 3.31, "percent_on_the_guest": 56}}, "+1": {"nearest_atoms_Å": {"N": [1.95, 1.96, 1.96, 2.06]}, "guest_off_its_site_Å": 0.09, "largest_move_of_a_host_atom_Å": 0.1, "the_cell's_moment_μB": 2, "moment_on_the_guest_μB": 1.5, "highest_filled_orbital": {"eV": 1.82, "percent_on_the_guest": 56}, "lowest_empty_orbital": {"eV": 4.91, "percent_on_the_guest": 41}}, "0": {"nearest_atoms_Å": {"N": [1.99, 1.99, 2.03, 2.15]}, "guest_off_its_site_Å": 0.16, "largest_move_of_a_host_atom_Å": 0.06, "the_cell's_moment_μB": 3, "moment_on_the_guest_μB": 2.06, "highest_filled_orbital": {"eV": 3.33, "percent_on_the_guest": 41}, "lowest_empty_orbital": {"eV": 4.92, "percent_on_the_guest": 43}}, "-1": {"nearest_atoms_Å": {"N": [2.05, 2.1, 2.15, 2.16]}, "guest_off_its_site_Å": 0.17, "largest_move_of_a_host_atom_Å": 0.16, "the_cell's_moment_μB": 4, "moment_on_the_guest_μB": 2.64, "highest_filled_orbital": {"eV": 3.54, "percent_on_the_guest": 44}, "lowest_empty_orbital": {"eV": 5.34, "percent_on_the_guest": 44}}, "-2": {"nearest_atoms_Å": {"N": [2.14, 2.19, 2.19, 2.2]}, "guest_off_its_site_Å": 0.29, "largest_move_of_a_host_atom_Å": 0.37, "the_cell's_moment_μB": 5, "moment_on_the_guest_μB": 3.16, "highest_filled_orbital": {"eV": 3.62, "percent_on_the_guest": 47}, "lowest_empty_orbital": {"eV": 5.95, "percent_on_the_guest": 23}}}}, "DD-RSH-CAM": {"moments_and_shares": "Hirshfeld's and Voronoi's, in our DFT code", "nearest_atoms_of_the_replaced_atom_Å": {"N": [2.02, 2.02, 2.03, 2.07]}, "by_charge": {"+3": {"nearest_atoms_Å": {"N": [1.84, 1.84, 1.85, 1.85]}, "guest_off_its_site_Å": 0.03, "largest_move_of_a_host_atom_Å": 0.2, "the_cell's_moment_μB": 0, "highest_filled_orbital": {"eV": -0.22, "percent_on_the_guest": 0}, "lowest_empty_orbital": {"eV": 4.06, "percent_on_the_guest": 53}}, "+2": {"nearest_atoms_Å": {"N": [1.88, 1.88, 1.92, 1.94]}, "guest_off_its_site_Å": 0.04, "largest_move_of_a_host_atom_Å": 0.15, "the_cell's_moment_μB": 1, "moment_on_the_guest_μB": 0.76, "highest_filled_orbital": {"eV": 1.34, "percent_on_the_guest": 49}, "lowest_empty_orbital": {"eV": 4.25, "percent_on_the_guest": 56}}, "+1": {"nearest_atoms_Å": {"N": [1.95, 1.95, 1.95, 2.05]}, "guest_off_its_site_Å": 0.08, "largest_move_of_a_host_atom_Å": 0.1, "the_cell's_moment_μB": 2, "moment_on_the_guest_μB": 1.54, "highest_filled_orbital": {"eV": 1.58, "percent_on_the_guest": 53}, "lowest_empty_orbital": {"eV": 5.84, "percent_on_the_guest": 40}}, "0": {"nearest_atoms_Å": {"N": [2.0, 2.0, 2.04, 2.15]}, "guest_off_its_site_Å": 0.14, "largest_move_of_a_host_atom_Å": 0.05, "the_cell's_moment_μB": 3, "moment_on_the_guest_μB": 2.13, "highest_filled_orbital": {"eV": 3.42, "percent_on_the_guest": 43}, "lowest_empty_orbital": {"eV": 5.86, "percent_on_the_guest": 43}}, "-1": {"nearest_atoms_Å": {"N": [2.06, 2.1, 2.16, 2.17]}, "guest_off_its_site_Å": 0.15, "largest_move_of_a_host_atom_Å": 0.15, "the_cell's_moment_μB": 4, "moment_on_the_guest_μB": 2.75, "highest_filled_orbital": {"eV": 3.6, "percent_on_the_guest": 45}, "lowest_empty_orbital": {"eV": 6.3, "percent_on_the_guest": 42}}, "-2": {"nearest_atoms_Å": {"N": [2.16, 2.21, 2.21, 2.21]}, "guest_off_its_site_Å": 0.27, "largest_move_of_a_host_atom_Å": 0.37, "the_cell's_moment_μB": 5, "moment_on_the_guest_μB": 3.29, "highest_filled_orbital": {"eV": 3.71, "percent_on_the_guest": 48}, "lowest_empty_orbital": {"eV": 6.91, "percent_on_the_guest": 13}}}}}, "structure": {"host": {"relaxed_in": "r²SCAN", "relaxed_by": "our DFT code", "cell": {"a": 10.037, "b": 6.322, "c": 7.426, "beta": 132.42}, "sites": [["Sc", "2a", 0, 0, 0], ["Al", "2a", 0.0914, 0, 0.6677], ["Al", "2a", 0.5068, 0, 0.0055], ["Al", "2a", 0.5827, 0, 0.6645], ["Al", "4b", 0.2545, 0.253, 0.5017], ["Al", "4b", 0.3413, 0.2476, 0.1728], ["N", "2a", 0.2063, 0, 1.0004], ["N", "2a", 0.2828, 0, 0.6684], ["N", "2a", 0.7005, 0, 0.0034], ["N", "2a", 0.7621, 0, 0.6476], ["N", "4b", 0.0329, 0.2643, 0.1804], ["N", "4b", 0.4455, 0.2523, 0.5034]], "starting_structure": "an ordered model of a disordered alloy, made by putting other elements into a structure from the Materials Project or the Crystallography Open Database and relaxing it with the learned potential PET-OMat"}, "defect_in_r²SCAN": {"supercell_vectors_Å": [[-5.012, 6.322, 5.48], [5.012, 6.322, -5.48], [-5.026, 6.322, -5.484]], "the_16_nearest_atoms_from_the_guest_by_charge_Å": {"+3": [["N", -0.55, -1.54, 0.9], ["N", -0.55, 1.54, 0.9], ["N", -0.58, 0.0, -1.78], ["N", 1.88, 0.0, -0.01], ["N", -3.06, 0.0, 0.01], ["Al", -2.56, -1.58, 0.93], ["Al", -2.56, 1.58, 0.93], ["Al", 2.55, -1.63, 0.98], ["Al", 2.55, 1.63, 0.98], ["Al", -2.6, 0.0, -1.83], ["Al", 0.04, -1.62, -2.75], ["Al", 0.04, 1.63, -2.75], ["Al", 0.05, -3.21, -0.03], ["Al", 2.58, 0.0, -1.91], ["Al", 0.05, 3.21, -0.03], ["Al", 0.04, -1.57, 2.8]], "+2": [["N", -0.49, -1.61, 0.88], ["N", -0.5, 1.61, 0.87], ["N", -0.57, 0.0, -1.85], ["N", 1.96, 0.0, -0.02], ["N", -2.98, 0.0, -0.01], ["Al", -2.48, -1.59, 0.91], ["Al", -2.48, 1.6, 0.91], ["Al", -2.53, 0.0, -1.87], ["Al", 0.09, -1.58, 2.75], ["Al", 0.08, 1.59, 2.75], ["Al", 2.59, -1.6, 0.94], ["Al", 2.59, 1.6, 0.94], ["Al", 0.08, -1.59, -2.76], ["Al", 0.08, 1.59, -2.76], ["Al", 0.11, -3.21, -0.05], ["Al", 0.11, 3.21, -0.05]], "+1": [["N", -0.49, 0.0, -1.9], ["N", -0.43, -1.65, 0.97], ["N", -0.43, 1.65, 0.97], ["N", 2.07, 0.0, 0.01], ["N", -2.87, 0.0, 0.02], ["Al", -2.36, -1.6, 0.95], ["Al", -2.36, 1.61, 0.95], ["Al", -2.42, 0.0, -1.85], ["Al", 0.17, -1.58, -2.74], ["Al", 0.17, 1.59, -2.73], ["Al", 0.19, -3.18, 0.01], ["Al", 0.18, 3.18, 0.01], ["Al", 0.18, -1.59, 2.78], ["Al", 0.18, 1.59, 2.78], ["Al", 2.66, -1.56, 0.95], ["Al", 2.66, 1.57, 0.95]], "0, not settled": [["N", -0.62, 1.55, 1.12], ["N", -0.67, -0.16, -1.9], ["N", 2.05, -0.15, 0.09], ["N", -0.56, -1.79, 1.07], ["Al", 0.04, 1.43, -2.59], ["Al", 0.05, 2.97, 0.07], ["N", -3.02, -0.13, 0.1], ["Al", -2.5, 1.47, 1.04], ["Al", 2.54, 1.44, 1.02], ["Al", 2.56, -0.12, -1.74], ["Al", -2.56, -0.14, -1.78], ["Al", -2.44, -1.73, 1.03], ["Al", 0.02, -1.72, -2.66], ["Al", 0.03, 1.45, 2.86], ["Al", 2.53, -1.71, 1.04], ["Al", 0.04, -3.3, 0.12]], "-1": [["N", -0.77, 0.0, -1.89], ["N", 2.09, 0.0, 0.2], ["N", -0.64, 1.65, 1.24], ["N", -0.64, -1.66, 1.24], ["Al", 0.0, 1.57, -2.49], ["Al", 0.0, -1.58, -2.5], ["Al", 2.51, 0.0, -1.64], ["Al", 0.0, 3.07, 0.2], ["N", -3.07, 0.0, 0.2], ["Al", -0.01, -3.08, 0.2], ["Al", -2.62, 0.0, -1.68], ["Al", 2.5, 1.57, 1.14], ["Al", -2.49, 1.57, 1.14], ["Al", -2.49, -1.58, 1.14], ["Al", 2.5, -1.57, 1.14], ["Al", -0.01, 1.57, 2.96]], "-2": [["N", 2.12, 0.0, -0.02], ["N", -1.02, 1.68, 1.01], ["N", -1.02, -1.68, 1.01], ["N", -1.07, 0.0, -1.94], ["Al", 2.23, 1.57, 0.96], ["Al", 2.23, -1.58, 0.96], ["Al", 2.26, 0.0, -1.86], ["Al", -0.3, 1.53, -2.64], ["Al", -0.3, -1.53, -2.64], ["Al", -0.29, 3.06, 0.02], ["Al", -0.29, -3.06, 0.02], ["Al", -0.3, 1.55, 2.7], ["Al", -0.3, -1.55, 2.7], ["Al", -2.85, -1.56, 0.93], ["Al", -2.85, 1.56, 0.93], ["Al", -2.9, 0.0, -1.8]]}}}, "notes": {"on all the methods": ["Charges from +3 to −3 were calculated, in a supercell of 64 atoms whose images lie 9.8 Å apart. There, at one mean-value k-point, away from Γ, VASP relaxed 79 defect structures with PBEsol, and then, with r²SCAN, the best at each charge that the defect held. A relaxation stops, often at its first step in the second functional, once it is predicted to gain under 4 meV more in the first or 8 meV in the second (16 after its first step), and that gain is counted. One that runs out of steps may have up to 50 meV left. The size correction (after Kumagai and Oba) uses a static permittivity of 8.4 to 10.1 by axis. Of the structures in PBEsol, 32 began from random distortions, at charges of +3, +2, +1, 0, −1 and −2. Where PBEsol left other forms near the best there, the lowest few were relaxed in r²SCAN too. Last, seven in PBEsol began from the best structure of a nearby charge. That stage found no clearly lower state that is counted. Since the first supercell's size can decide between close structures, one more of them, at a charge of 0, was relaxed in r²SCAN in a larger one too. No clearly lower state came of that. Afterwards the best structure was relaxed again in r²SCAN with another net moment: 2 μB at −1 and 4 μB at −1. Such starting structures were picked by the spins that a hybrid or a second code had found in a first pass, by close d orbitals, or by the next charge's new spin. That gave a lower state, in the first supercell by 0.24 eV at −1 (from 0 to 4 μB).", "Only the nearest neighbours are listed, so longer bonds may be left out.", "Every value leaves out spin–orbit coupling, which in r²SCAN hardly changes the host's gap.", "The host was relaxed with its symmetry kept. On a coarser k-mesh that both codes took, VASP's gap with the supercell's PAW files differs from our DFT code's in HSE06 by −0.011 eV (−0.2%), and in DD-RSH-CAM by −0.051 eV (−0.8%). The conduction-band bottom is set by our DFT code's gap, so depths below it from VASP's cells would change by as much against VASP's own.", "DD-RSH-CAM's share of exact exchange comes from the electronic permittivity in r²SCAN, and wasn't made self-consistent. Fitted to the screening in the random-phase approximation on r²SCAN's bands, its inverse range is 1.42 Å⁻¹.", "The search can still miss a lower structure. In 91 settled defects of a random sample, twelve further random starting structures at each charge that they held lowered the least energy at some Fermi level by over 0.1 eV in 11, in r²SCAN's first supercell. The median of those falls was 0.4 eV (17% of the gap), and the largest 1.9 eV. Counting unstable charges too, 27 of 424 states fell by over 0.1 eV. This record's values include no such further random structures.", "To scale any error here, 0.1 eV is 1.9% of this crystal's gap in HSE06. The tests and other runs of ours that the methods' notes cite mostly used earlier builds of the programs."], "on r²SCAN": ["Aligned by the mean electrostatic potential, HSE06's valence-band top lies 0.62 eV below r²SCAN's, and its conduction-band bottom 0.05 eV above r²SCAN's, whose gap is 4.67 eV with the supercell's settings. Unless it is said below, a deep level stays put while those edges move, so its depth changes by that edge's shift.", "With r²SCAN, VASP also relaxed the states that are stable or nearly so in a larger supercell, of 128 atoms whose images lie 11.9 Å apart, and corrected them likewise. That changed their energies by −0.07 eV at +3, −0.02 eV at +2, −0.02 eV at +1, −0.02 eV at 0, +0.01 eV at −1 and +0.04 eV at −2. The results include those changes, while the structures and the relaxation that follows a capture are the first cell's. Any other charge takes the change of the nearest one that was repeated. Counting from the valence-band top, the first cell alone gave (+3/+2) at 1.46 eV; (+2/+1) at 2.09 eV; (+1/0) at 4.09 eV; (0/−1) at 4.56 eV; (−1/−2) at 5.16 eV.", "At a charge of +3, it has 4 N at 1.87 Å, where Sc had 4 N at 2.02 to 2.07 Å. At a charge of +2, with one unpaired electron and 89% of the atoms' spin on one Mo, it has 4 N at 1.90 to 1.96 Å, where Sc had 4 N at 2.02 to 2.07 Å. At a charge of +1, with two unpaired electrons and 90% of the atoms' spin on one Mo, it has 4 N at 1.96 to 2.07 Å, where Sc had 4 N at 2.02 to 2.07 Å. At a charge of 0, with three unpaired electrons and 86% of the atoms' spin on one Mo, it has 4 N at 2.01 to 2.16 Å, where Sc had 4 N at 2.02 to 2.07 Å. At a charge of −1, with four unpaired electrons and 84% of the atoms' spin on one Mo, it has 4 N at 2.04 to 2.16 Å, where Sc had 4 N at 2.02 to 2.07 Å.", "These energies put the crystal 84 meV per atom above its competing phases of other formulas, so it is taken as level with them, which narrows the chemical potentials' range or fixes them.", "At a charge of +2 the defect can capture an electron from the conduction-band bottom, which frees 3.26 eV. The atoms then move, by 1.2 amu^½ Å in mass-weighted distance, and give 0.69 eV to phonons, so the emission peaks at 2.57 eV. Of that relaxation, 0.24 eV is the correction for the cell's size, mostly for the ions' polarisation beyond it. The motion and its forces are only those within the cell. By the forces that set off that motion, the phonons' mean energy is 95 meV, and so the Huang–Rhys factor is 7.3. That makes the band 0.60 eV wide at half its height in the cold, and 0.62 eV at 300 K. The two states' parabolas cross 2.4 eV up, which is the classical barrier to capture without light. Any error in HSE06's gap passes into these energies. Stiff modes rule the phonons' mean energy, so the Huang–Rhys factor is a lower bound. This isn't the light of a transition within Mo's own d or f shells, which wasn't calculated. In our tests of an earlier version of this method in GaN, emission peaks were 0.15 to 0.9 eV too low, or 4 to 26% of its gap.", "Where Mo has a partly filled d or f shell, its levels are less sure, since r²SCAN misplaces such a shell. The spin isn't settled, since in the first supercell, with one unpaired electron the charge of 0 lies only about 0.09 eV higher than with three. That near the conduction-band bottom, and at so high a charge, (−1/−2) may not lie in the gap at all, given the error of the correction for the cell's size.", "N₂ is taken as no richer than at 1000 K and 1 bar, and all else is at 0 K. With the Fermi level less than 1.83 eV above the valence-band top its energy is below zero, so it would form until it had pushed the Fermi level back. No growth is in equilibrium with so unstable a crystal. ", "The size correction reaches 2.6 eV in the first supercell, so the energy at a charge of +3 and −3 is less sure. Its structure at a charge of −2 isn't described here, and may differ by bonds that are broken or made. HSE06 often makes so wide a gap too narrow, by a few tenths of an eV or, in the widest, by over 2 eV, so levels may lie further from one edge or both than is given, and one just inside the true gap may be missed. The edges' error also passes into the formation energies of charged states, and of those with a shallow or localised carrier.", "The chemical potentials rest on energies at 0 K in r²SCAN, by our DFT code, of the elements, the host and any competing phases, each relaxed within its symmetry and searched for lower magnetic states in small cells. Those phases were picked from lists of known and predicted crystals by earlier calculations and learned potentials' estimates, so one may have been missed. Unmeasured cells that seem to be only the host with a little of the guest weren't counted.", "The formation energy depends only on the difference between the two chemical potentials, and other pairs may give the same.", "The potentials depend on a compound of which our lists have no measured structure. If it isn't really so stable, the defect would usually cost less."], "on HSE06": ["Our DFT code then relaxed the perfect cell and twelve of the defect's structures in HSE06, on the same lattice. The perfect cell's atoms moved by up to 0.01 Å, which gained 0.01 eV, and the defect's structures were given the same moves beforehand. The valence-band top and the gap of 5.35 eV are HSE06's by our DFT code for the crystal's own cell, whose atoms were relaxed likewise, but on a k-mesh and with its symmetry kept. That hardly changed the gap.", "At each structure's end our DFT code searched for a lower electronic state, with the net spin free. The atoms were held in that search, so it can miss a state that is lower only once they have moved. For the states that count it found none more than 0.03 eV lower.", "With r²SCAN, VASP also relaxed the states that are stable or nearly so in a larger supercell, of 128 atoms whose images lie 11.9 Å apart, and corrected them likewise. That changed their energies by −0.07 eV at +3, −0.02 eV at +2, −0.02 eV at +1, −0.02 eV at 0, +0.01 eV at −1 and +0.04 eV at −2. HSE06 wasn't run in that cell, and its energies at those charges are given the same changes. Any other charge takes the change of the nearest one that was repeated.", "As the Fermi level rises through the gap, the defect's charge goes from +3 to +2, then +1, then 0, then −1, then −2. (+3/+2) lies 1.33 eV above the valence-band top and 4.01 eV below the conduction-band bottom. (+2/+1) lies 1.93 eV above the valence-band top and 3.41 eV below the conduction-band bottom. (+1/0) lies 3.97 eV above the valence-band top and 1.37 eV below the conduction-band bottom. (0/−1) lies 4.48 eV above the valence-band top and 0.87 eV below the conduction-band bottom. (−1/−2) lies 5.12 eV above the valence-band top and 0.22 eV below the conduction-band bottom.", "Counting from the valence-band top, the study from r²SCAN's energies, in the same gap, has (+3/+2) at 1.52 eV; (+2/+1) at 2.09 eV; (+1/0) at 4.09 eV; (0/−1) at 4.59 eV; (−1/−2) at 5.19 eV.", "At a charge of +3, it has 4 N at 1.85 Å, where Sc had 4 N at 2.02 to 2.06 Å. At a charge of +2, with one unpaired electron and 73% of the atoms' spin on one Mo, it has 4 N at 1.88 to 1.94 Å, where Sc had 4 N at 2.02 to 2.06 Å. At a charge of +1, with two unpaired electrons and 75% of the atoms' spin on one Mo, it has 4 N at 1.95 to 2.06 Å, where Sc had 4 N at 2.02 to 2.06 Å. At a charge of 0, with three unpaired electrons and 69% of the atoms' spin on one Mo, it has 4 N at 1.99 to 2.15 Å, where Sc had 4 N at 2.02 to 2.06 Å. At a charge of −1, with four unpaired electrons and 66% of the atoms' spin on one Mo, it has 4 N at 2.05 to 2.16 Å, where Sc had 4 N at 2.02 to 2.06 Å.", "The defect's own relaxation in HSE06 gained 0.02 eV at +3, 0.01 eV at +2, 0.01 eV at +1, 0.02 eV at 0, 0.02 eV at −1, 0.02 eV at −2 and 0.02 eV at −3.", "At a charge of +2 the defect can capture an electron from the conduction-band bottom, which frees 3.41 eV. The atoms then move, by 1.1 amu^½ Å in mass-weighted distance, and give 0.76 eV to phonons, so the emission peaks at 2.66 eV. Of that relaxation, 0.24 eV is the correction for the cell's size, mostly for the ions' polarisation beyond it. The motion and its forces are only those within the cell. By the forces that set off that motion, the phonons' mean energy is 98 meV, and so the Huang–Rhys factor is 7.8. That makes the band 0.64 eV wide at half its height in the cold, and 0.65 eV at 300 K. The two states' parabolas cross 2.3 eV up, which is the classical barrier to capture without light. Any error in HSE06's gap passes into these energies. Stiff modes rule the phonons' mean energy, so the Huang–Rhys factor is a lower bound. This isn't the light of a transition within Mo's own d or f shells, which wasn't calculated. This hybrid's light, as it's calculated here, wasn't checked against measurement.", "Where Mo has a partly filled d or f shell, its levels are less sure, since its starting structures and spins come from semilocal functionals, and a hybrid too can misplace such a shell. That near the conduction-band bottom, and at so high a charge, (−1/−2) may not lie in the gap at all, given the error of the correction for the cell's size.", "HSE06 often makes so wide a gap too narrow, by a few tenths of an eV or, in the widest, by over 2 eV, so levels may lie further from one edge or both than is given, and one just inside the true gap may be missed."], "on DD-RSH-CAM": ["Our DFT code then relaxed the perfect cell and 14 of the defect's structures in DD-RSH-CAM, on the same lattice. The perfect cell's atoms moved by up to 0.01 Å, which gained 0.01 eV, and the defect's structures were given the same moves beforehand. The valence-band top and the gap of 6.00 eV are DD-RSH-CAM's by our DFT code for the crystal's own cell, whose atoms were relaxed likewise, but on a k-mesh and with its symmetry kept. That hardly changed the gap. DD-RSH-CAM's share of exact exchange falls from 100% at short range to 22% at long range, which is the inverse of the crystal's electronic permittivity, and is half way between at 0.3 Å.", "At each structure's end our DFT code searched for a lower electronic state, with the net spin free. The atoms were held in that search, so it can miss a state that is lower only once they have moved. At a charge of −3 the state that counts is that search's, with four unpaired electrons, and lies 0.41 eV below the state with two unpaired electrons from which the search began, which is part of its gain on relaxing.", "With r²SCAN, VASP also relaxed the states that are stable or nearly so in a larger supercell, of 128 atoms whose images lie 11.9 Å apart, and corrected them likewise. That changed their energies by −0.07 eV at +3, −0.02 eV at +2, −0.02 eV at +1, −0.02 eV at 0, +0.01 eV at −1 and +0.04 eV at −2. DD-RSH-CAM wasn't run in that cell, and its energies at those charges are given the same changes. Any other charge takes the change of the nearest one that was repeated.", "As the Fermi level rises through the gap, the defect's charge goes from +3 to +2, then +1, then 0, then −1, then −2. (+3/+2) lies 1.70 eV above the valence-band top and 4.30 eV below the conduction-band bottom. (+2/+1) lies 2.27 eV above the valence-band top and 3.73 eV below the conduction-band bottom. (+1/0) lies 4.48 eV above the valence-band top and 1.53 eV below the conduction-band bottom. (0/−1) lies 4.98 eV above the valence-band top and 1.02 eV below the conduction-band bottom. (−1/−2) lies 5.69 eV above the valence-band top and 0.32 eV below the conduction-band bottom.", "Counting from the valence-band top, the study from r²SCAN's energies, in HSE06's gap of 5.3 eV, has (+3/+2) at 1.52 eV; (+2/+1) at 2.09 eV; (+1/0) at 4.09 eV; (0/−1) at 4.59 eV; (−1/−2) at 5.19 eV. That puts (+3/+2) 3.83 eV, (+2/+1) 3.26 eV, (+1/0) 1.26 eV, (0/−1) 0.76 eV and (−1/−2) 0.15 eV below HSE06's conduction-band bottom.", "At a charge of +3, it has 4 N at 1.84 Å, where Sc had 4 N at 2.02 to 2.06 Å. At a charge of +2, with one unpaired electron and 76% of the atoms' spin on one Mo, it has 4 N at 1.88 to 1.94 Å, where Sc had 4 N at 2.02 to 2.06 Å. At a charge of +1, with two unpaired electrons and 77% of the atoms' spin on one Mo, it has 4 N at 1.95 to 2.05 Å, where Sc had 4 N at 2.02 to 2.06 Å. At a charge of 0, with three unpaired electrons and 71% of the atoms' spin on one Mo, it has 4 N at 2.00 to 2.15 Å, where Sc had 4 N at 2.02 to 2.06 Å. At a charge of −1, with four unpaired electrons and 69% of the atoms' spin on one Mo, it has 4 N at 2.06 to 2.17 Å, where Sc had 4 N at 2.02 to 2.06 Å.", "The defect's own relaxation in DD-RSH-CAM gained 0.05 eV at +3, 0.02 eV at +2, 0.01 eV at +1, 0.03 eV at 0, 0.03 eV at −1, 0.04 eV at −2 and 0.51 eV at −3.", "At a charge of +2 the defect can capture an electron from the conduction-band bottom, which frees 3.73 eV. The atoms then move, by 1.1 amu^½ Å in mass-weighted distance, and give 0.79 eV to phonons, so the emission peaks at 2.94 eV. Of that relaxation, 0.24 eV is the correction for the cell's size, mostly for the ions' polarisation beyond it. The motion and its forces are only those within the cell. By the forces that set off that motion, the phonons' mean energy is 98 meV, and so the Huang–Rhys factor is 8.1. That makes the band 0.66 eV wide at half its height in the cold, and 0.67 eV at 300 K. The two states' parabolas cross 2.7 eV up, which is the classical barrier to capture without light. Any error in DD-RSH-CAM's gap passes into these energies. Stiff modes rule the phonons' mean energy, so the Huang–Rhys factor is a lower bound. This isn't the light of a transition within Mo's own d or f shells, which wasn't calculated. This hybrid's light, as it's calculated here, wasn't checked against measurement.", "Where Mo has a partly filled d or f shell, its levels are less sure, since its starting structures and spins come from semilocal functionals, and a hybrid too can misplace such a shell."]}, "run_times": ["HSE06 single point, with a search for lower states, in our DFT code, 2 runs (64 atoms): 113 to 190 s each on 8 vCPUs (AMD EPYC, Intel Xeon).", "HSE06 relaxation, with a search for lower states, in our DFT code, 13 runs (64 atoms): 65 to 1,667 s each on 8 vCPUs (AMD EPYC, Intel Xeon).", "HSE06 band edges of the host in our DFT code (16 atoms): 15 s on 16 vCPUs (AMD EPYC).", "HSE06 relaxation of the host's own cell in our DFT code (16 atoms): 73 s on 8 vCPUs (Intel Xeon).", "HSE06 band edges of the host in our DFT code (16 atoms): 43 s on 8 vCPUs (AMD EPYC).", "DD-RSH-CAM single point, with a search for lower states, in our DFT code, 2 runs (64 atoms): 198 to 272 s each on 8 vCPUs (AMD EPYC, Intel Xeon).", "DD-RSH-CAM relaxation, with a search for lower states, in our DFT code, 15 runs (64 atoms): 95 to 4,263 s each on 8 vCPUs (AMD EPYC, Intel Xeon).", "DD-RSH-CAM band edges of the host in our DFT code (16 atoms): 23 s on 16 vCPUs (AMD EPYC).", "DD-RSH-CAM relaxation of the host's own cell in our DFT code (16 atoms): 127 s on 8 vCPUs (Intel Xeon).", "DD-RSH-CAM band edges of the host in our DFT code (16 atoms): 192 s on 8 vCPUs (Intel Xeon).", "HSE06 single point of a reference in our DFT code, 2 runs (1 to 2 atoms): 32 to 58 s each on 8 vCPUs (AMD EPYC, Intel Xeon).", "r²SCAN single point, with a search for lower states, in our DFT code, 7 runs (64 atoms): 20 to 165 s each on 8 vCPUs (AMD EPYC, Intel Xeon).", "r²SCAN single point of a reference in our DFT code, 2 runs (1 to 2 atoms): 8 to 13 s each on 8 vCPUs (AMD EPYC, Intel Xeon).", "G₀W₀ of the host in our DFT code (16 atoms): 19 s on 16 vCPUs (AMD EPYC).", "G₀W₀ of a doped supercell in our DFT code (64 atoms): 37 s on 16 vCPUs (Intel Xeon)."]}